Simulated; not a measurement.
{"formula": "K3Nb2AsSe11", "space_group": "Cc", "property": "relaxed structure and ground state", "method": {"name": "r²SCAN", "program": "VASP 6.6.1", "in_general": "The crystal is relaxed with density functional theory in VASP, a plane-wave PAW code, using r²SCAN, a meta-GGA functional, with spin. DFT starts from a learned potential's guess (PET-MAD or PET-OMat) where that lies near the starting structure, and from the starting structure too where the guess goes far. A few collinear magnetic orders are tried wherever a moment survives, and the relaxation keeps the starting symmetry unless such an order lowers it. All this is at 0 K, for perfectly ordered crystals, without zero-point energy, spin–orbit coupling, a Hubbard U or long-range dispersion forces. VASP gives the energies, forces and stresses, and our own optimiser moves the atoms and the cell, with the stress corrected for the finite cutoff."}, "values": {"volume_Å3_per_atom": 28.88, "density_g_per_cm3": 4.22, "formation_energy_eV_per_atom": -0.864, "cohesive_energy_eV_per_atom": 3.57, "band_gap_eV": 1.46, "least_direct_gap_eV": 1.52, "magnetic_order": "none"}, "structure": {"cell": {"a": 15.082, "b": 13.165, "c": 10.046, "beta": 100.16}, "sites": [["K", "4a", 0, 0.0679, 0], ["K", "4a", 0.1177, 0.4184, 0.7548], ["K", "4a", 0.2465, 0.0742, 0.6619], ["Nb", "4a", 0.2001, 0.2263, 0.273], ["Nb", "4a", 0.3866, 0.2937, 0.0896], ["As", "4a", 0.4625, 0.1523, 0.8213], ["Se", "4a", 0.0382, 0.1693, 0.675], ["Se", "4a", 0.0904, 0.3064, 0.0733], ["Se", "4a", 0.118, 0.3476, 0.4254], ["Se", "4a", 0.1309, 0.0759, 0.3311], ["Se", "4a", 0.2063, 0.2011, 0.0156], ["Se", "4a", 0.3005, 0.4619, 0.0263], ["Se", "4a", 0.3079, 0.4047, 0.2492], ["Se", "4a", 0.3305, 0.2496, 0.4815], ["Se", "4a", 0.3694, 0.1598, 0.2959], ["Se", "4a", 0.3959, 0.3157, 0.8311], ["Se", "4a", 0.3987, 0.0969, 0.0158]], "relaxed_in": "r²SCAN", "starting_structure": "a measured one from the Crystallography Open Database", "before_relaxation": {"space_group": "Cc", "cell": {"a": 14.944, "b": 12.916, "c": 9.945, "beta": 100.48}, "sites": [["K", "4a", 0, 0.0692, 0], ["K", "4a", 0.1208, 0.4221, 0.7505], ["K", "4a", 0.2489, 0.078, 0.6702], ["Nb", "4a", 0.2021, 0.2239, 0.2709], ["Nb", "4a", 0.3884, 0.2899, 0.0876], ["As", "4a", 0.4673, 0.15, 0.8173], ["Se", "4a", 0.0402, 0.171, 0.6713], ["Se", "4a", 0.091, 0.3084, 0.0701], ["Se", "4a", 0.1225, 0.3463, 0.427], ["Se", "4a", 0.1291, 0.0753, 0.3299], ["Se", "4a", 0.2063, 0.2005, 0.0109], ["Se", "4a", 0.3021, 0.4624, 0.0239], ["Se", "4a", 0.3104, 0.4042, 0.2477], ["Se", "4a", 0.3349, 0.2446, 0.4818], ["Se", "4a", 0.3718, 0.1534, 0.2936], ["Se", "4a", 0.3966, 0.3143, 0.8261], ["Se", "4a", 0.4023, 0.0913, 0.0114]]}}, "measured": ["Measured at an unlisted temperature: a = 14.944 Å, b = 12.916 Å, c = 9.945 Å and β = 100.48° (Do and Kanatzidis, Journal of Alloys and Compounds 381, 41, 2004; COD 1536467). The relaxed volume is 4.0% larger. In the measured cell, the relaxed fractional coordinates put every atom within 0.12 Å of its measured place."], "notes_on_the_results": {"notes": ["Relaxed K₃Nb₂AsSe₁₁: space group Cc, 34 atoms in the primitive cell, 28.88 Å³ per atom, 4.22 g/cm³", "Neighbours: K1 has 10 Se at 3.37 to 3.93 Å [1 more Se at 4.21 Å]. K2 has 10 Se at 3.44 to 4.04 Å and 1 As at 4.00 Å [1 more Se at 4.19 Å]. K3 has 10 Se at 3.30 to 4.09 Å and 1 As at 3.52 Å [2 more Se at 4.54 to 4.55 Å]. Nb1 has 7 Se at 2.36 to 2.89 Å [distorted NbSe₇ pentagonal bipyramid]. Nb2 has 7 Se at 2.35 to 2.95 Å [distorted NbSe₇ pentagonal bipyramid]. As has 3 Se (1 at 2.38, 1 at 2.39 and 1 at 2.44 Å) and 2 K at 3.52 and 4.00 Å. Se1 and Se4 have 1 Nb at 2.35 to 2.36 Å and 4 K at 3.30 to 3.67 Å. Se2 has 1 Se at 2.38 Å, 1 Nb at 2.59 Å (Se–Se–Nb 64°) and 3 K (1 at 3.45, 1 at 3.61 and 1 at 4.04 Å). Se3 has 1 As at 2.39 Å, 1 Nb at 2.66 Å (As–Se–Nb 106°) and 2 K at 3.44 and 3.52 Å. Se5 has 1 Se at 2.38 Å, 2 Nb at 2.63 and 2.95 Å and 4 K at 3.55 to 4.07 Å. Se6 and Se8 have 1 Se at 2.35 to 2.37 Å, 1 Nb at 2.59 to 2.63 Å (Se–Se–Nb 63 to 64°) and 2 K at 3.32 to 3.57 Å. Se7 and Se9 have 1 Se at 2.35 to 2.37 Å, 2 Nb at 2.60 to 2.89 Å and 2 K at 3.51 to 3.98 Å. Se10 has 1 As at 2.38 Å, 1 Nb at 2.64 Å (As–Se–Nb 92°) and 1 K at 3.93 Å. Se11 has 1 As at 2.44 Å, 1 Nb at 2.71 Å (As–Se–Nb 89°) and 3 K (1 at 3.70, 1 at 3.73 and 1 at 3.89 Å). The shortest Nb–Nb distance is 3.73 Å.", "Formation energy: −0.864 eV per atom, from bcc K (space group Im-3m), bcc Nb (space group Im-3m), black As (space group Cmce, not its usual form) and trigonal Se (space group P3_121).", "Magnetism: no moments survive from a start with parallel spins.", "Band gap (r²SCAN): 1.46 eV, indirect, from a point near k = (0, 0.64, 0) to a point near k = (0.89, 0.05, −0.53). The least direct gap is 1.52 eV, at a point near k = (0.73, 0, −0.57). Here k is in the reciprocal axes of the conventional cell."]}, "run_times": {"this_calculation": ["The learned potential PET-MAD, first guess at the structure, which DFT may not use (34 atoms): 11 s on 4 vCPUs (AMD EPYC).", "VASP, r²SCAN single point, 2 runs (34 atoms): 4.0 min (9 k-points, spin-polarised, light settings) and 12 min (24 k-points) on 16 vCPUs.", "The learned potential PET-OMat, finite-difference Hessian to precondition DFT's relaxation (34 atoms): 16 s on 4 vCPUs (AMD EPYC).", "VASP, r²SCAN relaxation (34 atoms, 9 k-points, 4 steps): 11 min on 16 vCPUs (AMD EPYC).", "VASP, r²SCAN single point with band energies (34 atoms, 12 k-points, bands at 126 k-points): 56 min on 16 vCPUs (Intel Xeon).", "Together these used 22 vCPU-hours."]}}